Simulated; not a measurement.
{"formula": "LiClO4·3H2O", "space_group": "P6_3mc", "property": "spontaneous polarisation and its reversal", "method": {"name": "r²SCAN+rVV10, by the Berry phase along a path from a relaxed non-polar structure, at 0 K", "program": "The DFT code, with our own scripts for that structure, the path, the branch and the barrier", "known_error": "No measurement tests this route's polarisation, but those of 22 ferroelectric phases were typically 28% from the measured ones in our tests."}, "notes": ["The polarisation by this route is the change from the reference, a non-polar structure halfway to the reversed crystal, on the one branch that the Berry phase follows over 10 points of a path from there to the crystal, which are interpolated and not relaxed. It is the charge that this route carries, and one that moves other atoms, or turns whole molecules, can give another size or the opposite sign.", "Protons move on this route. One that turns whole molecules or groups right over isn't tried, and may be far easier, with a polarisation of another size or the opposite sign.", "The reference was relaxed with its symmetry held, and is given with its own axes, origin and order of sites.", "The shifts of the crystal's sites run from the reference to the crystal, and are measured from the mean of the O atoms.", "The reference is the top of the path. Another route could be easier.", "The ideal field comes from the path's steepest slope of the energy against the polarisation, with the whole crystal turning over at once. Real crystals switch at far lower fields, by moving the walls between domains, if they don't break down first.", "The search went on to far references, which take a large shear, or a shift of over 1.2 Å for some atom or 0.56 Å as a root mean square.", "Of three far references that were found, DFT was given only the two that a learned potential, PET-OMat, chose after relaxing each itself. No value here is the potential's.", "References were sought only in the crystal's primitive cell. An antipolar order that needs a larger cell wasn't tried, and could lie far lower, even below the crystal.", "The remaining notes are on the crystal's structure and ground state.", "The gap in r²SCAN+rVV10 is typically 20 to 30% too narrow, by our tests."], "caution": "Some of these results are doubtful; see the notes after them.", "structure": {"cell": {"a": 7.566, "c": 5.254}, "sites": [["Li", "2a", 0, 0, 0], ["H", "12d", 0.0653, 0.3345, 0.2561], ["Cl", "2b", "1/3", "2/3", 0.7268], ["O", "2b", "1/3", "2/3", 0.4525], ["O", "6c", 0.1227, 0.8773, 0.2499], ["O", "6c", 0.4375, 0.5625, 0.8218]], "relaxed_in": "r²SCAN+rVV10", "starting_structure": "a measured one from the Crystallography Open Database"}, "values": {"spontaneous_polarisation_μC_per_cm2": null, "switching_barrier_upper_bound_meV_per_atom": 298, "polar_well_depth_upper_bound_meV_per_atom": 298, "ideal_switching_field_upper_bound_MV_per_cm": 209, "polarisation_by_this_route_μC_per_cm2": 62.5, "its_components_along_the_axes_μC_per_cm2": {"c": -62.5}, "quanta_between_branches_μC_per_cm2": {"c": 32.3}, "shifts_along_the_polarisation_Å": {"Li": 0.31, "H": 0.28, "Cl": 0.44, "O1": -0.75, "O2": 0.31, "O3": -0.06}, "reference_band_gap_eV": 0.22, "reference_energy_above_the_crystal_meV_per_atom": 298, "reference_structure": {"space_group": "P6_3/mmc", "cell": {"a": 7.956, "c": 4.272}, "sites": [["Li", "2a", 0, 0, 0], ["H", "12j", 0.3421, 0.0768, 0.25], ["Cl", "2c", "1/3", "2/3", 0.25], ["O", "2d", "1/3", "2/3", 0.75], ["O", "6h", 0.438, 0.876, 0.25], ["O", "6h", 0.8733, 0.7466, 0.25]]}}, "ground_state": {"method": "r²SCAN+rVV10", "program": "dft", "energy_above_hull_meV_per_atom": 9, "magnetic_order": "none"}, "notes_on_the_results": {"notes": ["The polarisation is given as this route's and not as the crystal's, since the route breaks covalent bonds of Cl and O, and so doesn't show that a field could reverse the crystal.", "The path has a gap at every point that was calculated.", "A far one, in space group P6_322, lies 645 meV per atom above the crystal. It gives no polarisation, since it has no gap, or one under 0.15 eV, in r²SCAN+rVV10 (whose gaps are usually too narrow).", "The remaining notes are on the crystal's structure and ground state.", "Its volume ends 7% smaller than in the measured structure from which it began. The calculation leaves out thermal and zero-point expansion."]}, "run_times": {"this_property": ["r²SCAN+rVV10 relaxation, 9 runs (30 atoms): from 6 s (225 k-points, 2 steps) to 40 s (36 k-points, 28 steps) on 16 vCPUs, summing to 2.4 min.", "r²SCAN+rVV10 single point with band energies, 3 runs (30 atoms, 128 k-points): from 5 s (bands at 9 k-points) to 11 s (bands at 82 k-points) on 16 vCPUs, summing to 22 s.", "r²SCAN+rVV10 single point with Berry-phase polarisation, 12 runs (30 atoms, 225 k-points): 6 to 14 s each on 16 vCPUs, summing to 1.9 min.", "The learned potential PET-OMat, screening of polarisation-switching paths (30 atoms, 3 paths): 42 s on 4 vCPUs (AMD EPYC).", "Together these used 76 vCPU-minutes."]}}